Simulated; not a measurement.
{"formula": "Eu2CdP2", "space_group": "Cmc2_1", "property": "orbital make-up of the electronic states", "method": {"name": "r²SCAN+rVV10, with Löwdin's projections of the states", "program": "our DFT code", "known_error": "In our tests on 61 crystals, our DFT code and VASP agreed within 0.05 eV on a centre and 1 point on a share nine times in ten, but another choice of orbitals often changes a share by 10 to 60% of itself, and typically moves a centre by 0.1 eV, or by 0.3 for an early metal's d and 0.7 for a metal's p."}, "notes": ["Our DFT code projects the states on free atoms' orbitals, made orthogonal by Löwdin's method, and our own script averages over energy, so counts and shares are approximate.", "A shell's centre is the mean energy of the middle 80% of its filled states, over all its element's atoms, and its marks are the means around their 10% and 90% points. Its count includes its share of the bonds, so a formally empty shell has one too.", "In our tests against measurement (in arXiv:1505.05245 and arXiv:2007.11150), r²SCAN put the d states of Zn and Cd 1.6 to 3.2 eV too high.", "Energies are from the Fermi level, and states are counted down to −12 eV, or −17 for Eu 5d, Cd 4d and P 3p. A shell may have gaps between its marks, so its centre is a mean and needn't be a level. Weight in a distant band can pull a mark far out, and the centre too.", "Densities of states are of both spins, and are converged to about 5%, except beside narrow peaks and in dips. Those at the Fermi level are averaged over about 0.1 eV, so beside a steep edge they take in its tail.", "The rest of the states lies in shells that aren't named, such as most elements' outer s, or in no orbital, as between the atoms. Most metals' empty p shells aren't projected on, so their neighbours' counts and shares take in part of that weight.", "The d shell of Eu is wide enough to take in part of the neighbours' states, so its weight in the filled states and at the Fermi level can be too high.", "These states are calculated without spin–orbit coupling, which would split Eu 4f.", "The remaining notes are on the crystal's structure and ground state.", "r²SCAN can make the volume of a compound of divalent Eu 5% too small."], "caution": "The crystal's structure or ground state is in some doubt; see the notes after the results.", "structure": {"cell": {"a": 4.253, "b": 16.189, "c": 7.206}, "sites": [["Eu", "4a", 0, 0.037, 0], ["Eu", "4a", 0, 0.2012, 0.3428], ["Cd", "4a", 0, 0.4011, 0.158], ["P", "4a", 0, 0.1787, 0.7553], ["P", "4a", 0, 0.4384, 0.7945]], "relaxed_in": "r²SCAN+rVV10", "starting_structure": "a calculated one, made by putting other elements into a structure from the Materials Project or the Crystallography Open Database and relaxing it with the learned potential PET-OMat"}, "values": {"filled_shells": {"Eu 5d": {"electrons_per_atom": 1.6, "centre_eV": null, "lower_mark_eV": null, "upper_mark_eV": -1.4}, "Eu 4f": {"electrons_per_atom": 6.9, "centre_eV": -0.35, "lower_mark_eV": -0.4, "upper_mark_eV": -0.2}, "Cd 4d": {"electrons_per_atom": 9.9, "centre_eV": -9.81, "lower_mark_eV": -10.7, "upper_mark_eV": -9.2}, "P 3p": {"electrons_per_atom": 4.0, "centre_eV": -2.98, "lower_mark_eV": -4.9, "upper_mark_eV": -2.0}}, "states_at_the_fermi_level_per_eV_per_atom": 0.12, "mean_states_per_eV_per_atom_in_ranges_from_the_fermi_level": {"−1.5 to 0 eV": 1.87, "−0.3 to 0 eV": 2.55, "0 to 0.3 eV": 0.081, "0 to 1.5 eV": 0.43}, "shares_at_the_fermi_level_percent": {"Eu 4f": 75, "Eu 5d": 15, "P 3p": 7, "the rest": 3}, "states_at_the_fermi_level_per_eV_per_atom_of_its_element": {"Eu 5d": 0.046, "Eu 4f": 0.22, "Cd 4d": 0.001, "P 3p": 0.021}}, "ground_state": {"method": "r²SCAN+rVV10", "program": "our DFT code", "energy_above_hull_meV_per_atom": 0, "magnetic_order": "ferromagnetic"}, "notes_on_the_results": {"notes": ["Part of Eu 5d lies far down, among the s bands, which pull its lower mark down to −10.6 eV, and can pull its centre too, which comes out at −4.06 eV, so neither is given as a value.", "Within 1.5 eV of the Fermi level the density of states, per eV and atom and averaged over about 0.1 eV, is highest (10.87) at −0.35 eV. It stays above half of that from −0.47 to −0.23 eV. Unaveraged, it is under 0.002, as in a gap or a very light band, from about −1.32 to −0.67 eV.", "The remaining notes are on the crystal's structure and ground state.", "r²SCAN puts europium's filled 4f states too high, which often closes a gap, and then makes its magnetic order unreliable. In that functional the crystal's electrons nearly fill whole bands, so the real one may well be a semiconductor.", "r²SCAN+rVV10 can choose the wrong magnetic order in a metal."]}, "run_times": {"this_property": ["Our DFT code, r²SCAN+rVV10 single point with density of states (10 atoms, 405 k-points, 2,304-point k-mesh for the density of states, spin-polarised): 8.8 min on 16 vCPUs (Intel Xeon)."]}}